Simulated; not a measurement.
{"formula": "SrPtIn", "space_group": "P2_1/m", "property": "relaxed structure and formation energy", "method": {"name": "r²SCAN", "program": "our DFT code", "known_error": "On alloys and other crystals with few anions or none in our tests, it missed measured formation enthalpies by 0.05 eV per atom and volumes by 1.5% on average. Its competing phases and elements may have used any of our builds. Put on one zero, their energies agreed within 0.13 meV per atom in nine of ten, but about one magnetic run in fifty ended in another state."}, "notes": ["A learned potential took the relaxation's first steps, and DFT finished it. No distortion of lower symmetry was looked for, except any that an order of spins or orbitals brings, so the crystal may be unstable against one.", "The values with spin–orbit coupling rest on a further run, with no atom moved. All the others leave it out. In our tests on six compounds, our DFT code and VASP differed by 0.01 eV per atom on average in the coupling's effect on the formation energy.", "The hull is built from a list of measured and predicted phases of these elements, in the same method. Most of those were relaxed by a learned potential and then loosely by DFT, which in a few left the potential's cell as it was.", "In our tests the cohesive energies of 22 transition metals missed by 0.4 eV per atom on average, and a compound carries its elements' errors in proportion.", "The states at the Fermi level are averaged over about 0.1 eV.", "A label such as Sr1 counts that element's sites, in the structure's order.", "The formation energy is relative to fcc Sr (ferromagnetic in r²SCAN, unlike the real metal; the moments lower that metal by about 8 meV per Sr atom), fcc Pt and tetragonal In."], "values": {"formation_energy_eV_per_atom": -0.867, "energy_above_hull_meV_per_atom": 15, "cohesive_energy_eV_per_atom": 4.16, "band_gap_eV": 0.0, "states_at_fermi_level_per_eV_per_atom": 0.54, "unenhanced_sommerfeld_coefficient_mJ_per_K2_per_mol_of_atoms": 1.28, "density_g_per_cm3": 8.98, "volume_Å3_per_atom": 24.51, "magnetic_order": "none", "formation_energy_with_spin_orbit_eV_per_atom": -0.838, "band_gap_with_spin_orbit_eV": 0.0, "states_at_fermi_level_with_spin_orbit_per_eV_per_atom": 0.54, "dimensions_of_bonding": 3, "is_polar": false, "nearest_neighbours_Å": {"Pt–In": 2.78, "Sr–Pt": 2.96}, "neighbours": {"Sr1": "5 Pt (2 at 3.21, 1 at 3.23 and 2 at 3.29 Å), 5 In (2 at 3.40, 2 at 3.49 and 1 at 3.57 Å) and 5 Sr at 3.93 to 3.98 Å", "Sr2": "5 Pt (2 at 3.19, 1 at 3.24 and 2 at 3.30 Å), 6 In at 3.43 to 3.65 Å and 2 Sr at 3.78 Å", "Sr3": "5 Pt (1 at 2.96, 2 at 3.19 and 2 at 3.23 Å), 7 In at 3.39 to 3.56 Å and 3 Sr (1 at 3.94, 1 at 3.96 and 1 at 3.98 Å)", "Pt1": "4 In (2 at 2.78, 1 at 2.86 and 1 at 3.02 Å) and 5 Sr (2 at 3.19, 1 at 3.23 and 2 at 3.29 Å)", "Pt2": "5 In (1 at 2.82, 2 at 2.85 and 2 at 2.87 Å) and 4 Sr (1 at 2.96, 1 at 3.24 and 2 at 3.30 Å)", "Pt3": "3 In (1 at 2.83, 1 at 2.87 and 1 at 2.89 Å) and 6 Sr (2 at 3.19, 2 at 3.21 and 2 at 3.23 Å)", "In1": "4 Pt (2 at 2.85, 1 at 2.89 and 1 at 3.02 Å), 1 In at 3.18 Å and 7 Sr at 3.40 to 3.65 Å", "In2": "4 Pt (1 at 2.82 and 3 at 2.87 Å), 3 In (2 at 3.16 and 1 at 3.18 Å) and 5 Sr (2 at 3.43, 1 at 3.47 and 2 at 3.48 Å) [distorted cuboctahedron]", "In3": "4 Pt (2 at 2.78, 1 at 2.83 and 1 at 2.86 Å), 6 Sr at 3.39 to 3.57 Å and 2 In at 3.42 Å [distorted cuboctahedron]"}, "lowest_mixture_of_other_formulas": [{"formula": "Sr2Pt2In", "space_group": "C2/c", "share_of_atoms": 0.556, "formation_energy_eV_per_atom": -0.92, "structure_is_from": "the Materials Project"}, {"formula": "SrPtIn2", "space_group": "Cmcm", "share_of_atoms": 0.444, "formation_energy_eV_per_atom": -0.8, "structure_is_from": "the Materials Project"}], "energy_above_that_mixture_meV_per_atom": -1}, "structure": {"cell": {"a": 7.606, "b": 4.502, "c": 12.884, "beta": 89.84}, "sites": [["Sr", "2e", 0.0248, 0.25, 0.124], ["Sr", "2e", 0.1491, 0.25, 0.4214], ["Sr", "2e", 0.5272, 0.25, 0.2095], ["Pt", "2e", 0.2802, 0.25, 0.9238], ["Pt", "2e", 0.7246, 0.25, 0.4068], ["Pt", "2e", 0.7691, 0.25, 0.7473], ["In", "2e", 0.1421, 0.25, 0.7044], ["In", "2e", 0.51, 0.25, 0.5859], ["In", "2e", 0.6518, 0.25, 0.956]], "relaxed_in": "r²SCAN", "before_relaxation": {"source": "a calculated one from the Alexandria database", "space_group": "P2_1/m", "cell": {"a": 7.689, "b": 4.479, "c": 13.092, "beta": 90.23}, "sites": [["Sr", "2e", 0.0268, 0.25, 0.123], ["Sr", "2e", 0.1494, 0.25, 0.4207], ["Sr", "2e", 0.5291, 0.25, 0.2098], ["Pt", "2e", 0.2768, 0.25, 0.9217], ["Pt", "2e", 0.7277, 0.25, 0.4082], ["Pt", "2e", 0.7677, 0.25, 0.7482], ["In", "2e", 0.1389, 0.25, 0.7052], ["In", "2e", 0.5107, 0.25, 0.5869], ["In", "2e", 0.6506, 0.25, 0.9554]]}}, "notes_on_the_results": {"notes": ["The crystal lies 15 meV per atom above another structure of this formula, one from the Materials Project in space group Pnma. That structure has a formation energy of −0.882 eV per atom and 24.5 Å³ per atom, and is listed with 12 atoms in its primitive cell. On its own mesh of k-points, that structure's gap is zero in r²SCAN. The Materials Project or the COD lists a sample in that space group.", "No lower state came from starting with parallel or opposed spins."]}, "run_times": {"relaxation_and_ground_state": ["The learned potential PET-MAD, first guess at the structure, which DFT may not use (18 atoms): 16 s on 4 vCPUs (Intel Xeon).", "Our DFT code, r²SCAN single point (18 atoms, 24 k-points, spin-polarised): 53 s on 4 vCPUs (Intel Xeon).", "Our DFT code, r²SCAN single point, 12 runs (18 atoms): from 12 s (72 k-points, light settings) to 47 s (192 k-points) on 16 vCPUs, summing to 4.8 min.", "Our DFT code, r²SCAN relaxation (18 atoms, 100 k-points, 4 steps): 38 s on 16 vCPUs (Intel Xeon).", "Our DFT code, r²SCAN single point with band energies (18 atoms, 120 k-points, bands at 179 k-points): 44 s on 16 vCPUs (Intel Xeon).", "Our DFT code, r²SCAN single point with density of states (18 atoms, 48 k-points, 384-point k-mesh for the density of states): 30 s on 16 vCPUs (Intel Xeon).", "Our DFT code, r²SCAN+SOC single point with density of states (18 atoms, 48 k-points, 384-point k-mesh for the density of states): 2.6 min on 16 vCPUs (Intel Xeon).", "Together these used 2.5 vCPU-hours."]}}